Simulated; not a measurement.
{"formula": "Sr2Pd3CuSi2", "space_group": "P3m1", "property": "Bader charges", "method": {"name": "r²SCAN, with Bader's analysis of the density", "program": "our DFT code", "known_error": "In our tests on over 100 crystals, our DFT code's and VASP's mean charges of an element differed by 0.01 e in the median, and by about 0.3 e at most, in perchlorates, where our DFT code's match a calculation with all the electrons."}, "notes": ["Sites are numbered by element in the order of the structure's list, and are given only where an element's atoms differ by 0.05 e or more.", "A Bader charge is not an oxidation state: in a salt it's usually smaller, and in an alloy it also counts how the atoms share the space.", "Our own script averages the atoms' charges, and gives any maximum of the density on a bond between two like atoms of a non-metal or metalloid to those atoms.", "Electrons between the atoms, as in an electride, count as an atom's unless the density has a maximum there."], "structure": {"cell": {"a": 4.252, "c": 10.639}, "sites": [["Sr", "1a", 0, 0, 0], ["Sr", "1b", "1/3", "2/3", 0.4977], ["Pd", "1a", 0, 0, 0.2971], ["Pd", "1a", 0, 0, 0.7123], ["Pd", "1b", "1/3", "2/3", 0.1964], ["Cu", "1b", "1/3", "2/3", 0.7846], ["Si", "1c", "2/3", "1/3", 0.2466], ["Si", "1c", "2/3", "1/3", 0.7435]], "relaxed_in": "r²SCAN", "starting_structure": "a calculated one from the Open Quantum Materials Database"}, "values": {"mean_charges_e": {"Sr": 1.4, "Pd": -0.88, "Cu": -0.22, "Si": 0.03}, "charges_of_unlike_sites_e": {"Pd1": -0.82, "Pd2": -0.97, "Pd3": -0.85, "Si1": 0.19, "Si2": -0.13}, "mean_basin_volumes_Å3": {"Sr": 20.1, "Pd": 22.9, "Cu": 17.1, "Si": 20.2}}, "ground_state": {"method": "r²SCAN", "program": "our DFT code", "energy_above_hull_meV_per_atom": 61, "magnetic_order": "none"}, "run_times": {"this_property": ["Our DFT code, r²SCAN single point with Bader charges (8 atoms, 576 k-points): 39 s on 4 vCPUs (AMD EPYC)."]}}